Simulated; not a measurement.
{"material": "amorphous SiO₂/largely crystalline HfO₂ with an oxide layer of 75% Ti and 25% Sr", "family": "dipole layers between amorphous silica and largely crystalline hafnia", "design": {"dopant": "Ti", "codopant": "Sr", "share": 25}, "added_cations_1e14_per_cm2": {"Sr": 1.81, "Ti": 5.44}, "method": "Learned potentials made this structure. NEP89 quenched the two films, and PET-MAD relaxed them, and then, with every mass set to 25 u, melted the middle of the stack at 5000 K, held it at 3200 K for 4.5 ps, cooled it to 1400 K in 9 ps and then to 100 K, and relaxed it. r²SCAN at 500 eV (PAW, Γ point, dipole correction) then relaxed it for up to 12 steps, towards 0.12 eV/Å. Atoms tagged 0 stayed where the potentials put them, and those tagged 2 moved as one body. The undoped stacks' and crystalline oxides' values were calculated beforehand in the DFT code, with the same PAW files. A threshold shift is the vacuum step of a blank, which is the same stack with a layer of HfO₂, less this stack's.", "check_against_measurements": "This method missed its check: for six elements, differences between mean shifts were 0.32 V off, where 0.25 was allowed and predicting no change gives 0.44. That supports a large change's direction, and not its size. The other quantities are unchecked. Measured with Sr alone, in other stacks: the most negative of five caps of unknown dose (Kirsch et al., Applied Physics Letters, 2008), whose shifts were 0.25 to 0.6 V in size (Sivasubramani et al., VLSI Symposium 2007). Measured with Ti alone, in other stacks: about +0.25 V for 1 nm of its oxide (Maeng et al., Applied Physics Letters 96, 082905, 2010).", "limits": "There is no silicon channel, gate metal or fixed charge, and the layer was put at the interface by hand. The potentials have no explicit long-range electrostatics. PET-MAD's energies favour large dipoles more than r²SCAN's do, so it probably exaggerates differences between layers. The slab's free faces can set its gap. The melt's height is fixed by an assumed volume for each oxide, which the added thickness mostly repeats.", "note": "This is one small glass. Its step scatters from glass to glass by 0.6 to 1.2 V, depending on the layer, so only the mean of many is a prediction. A state's shares are as the DFT code divides it among the atoms, and another division would give other shares.", "zero_of_the_shifts": "The blank only adds HfO₂ to HfO₂, which should shift nothing, yet its vacuum step lies 0.26 ± 0.05 V from that of the stack with no layer, for an unknown cause. So the zero of these shifts is unsure by about that much, and those from the blank were mostly more negative than the measured ones.", "threshold_shift_of_all_cells_V": {"mean": -0.443, "standard_error": 0.079, "cells": 128, "mean_from_the_stack_with_no_layer": -0.178}, "r2SCAN": {"vacuum_step_hafnia_less_silica_eV": -0.341, "slab_gap_eV": 3.416, "highest_filled_state_shares": {"Si": 0.0, "O": 0.95, "Hf": 0.05, "Ti": 0.0, "Sr": 0.0}, "lowest_empty_state_shares": {"Si": 0.0, "O": 0.2, "Hf": 0.02, "Ti": 0.77, "Sr": 0.0}, "threshold_shift_V": -0.819, "largest_force_left_eV_per_angstrom": 0.078, "dopants": {"Sr": {"effective_coordination_number": 5.11, "oxygen_bond_angstrom": 2.523, "share_of_its_oxygens_on_Si": 0.6, "share_of_its_oxygens_on_Hf": 0.3}, "Ti": {"effective_coordination_number": 4.39, "oxygen_bond_angstrom": 1.872, "share_of_its_oxygens_on_Si": 0.18, "share_of_its_oxygens_on_Hf": 0.59}}, "Si_O_Si_bridges": 45, "oxygens_on_one_Si": 6, "O_O_bonds": 0}, "structure_from_the_learned_potentials": {"cell_angstrom": [10.5, 10.5, 29.0], "elements": "Si Si O O Si O Si O Si Si O O O O O O Si O O Si O O Si O O O O O Si O O O O Si O O Si Si O O Si O Si Si O O Si Si O O O O O O Si O O O O O O O Si O O Si O Si Si O O Si O O O O O O Hf O Hf O O O Hf O O O O O O O Hf O O Hf O O O Hf O Hf Hf Hf Hf O Hf O Hf Hf O Hf O O O O O Hf O O Hf Hf O O Hf Hf O O O O O O O O O Hf Hf O O O Hf O Hf Hf O Ti O O O Ti O Ti Sr O O Sr O O O O O Ti Ti O Ti O", "tags": "0101000011100001110111100100111111100110000111000101011000111001111011102221111221112111112212221111212212212112212121122121211112111222112111121111111111111111111111", "positions_angstrom": [[4.026, 0.804, 6.051], [9.34, 4.623, 10.673], [7.85, 9.579, 5.205], [8.232, 8.129, 11.941], [6.425, 9.243, 5.962], [7.815, 1.216, 8.418], [9.622, 6.257, 5.88], [5.628, 2.714, 8.698], [4.673, 9.434, 10.524], [2.582, 2.694, 10.704], [2.605, 5.856, 11.426], [0.784, 2.546, 5.36], [5.471, 4.987, 5.411], [0.204, 5.222, 5.179], [9.85, 6.064, 7.498], [6.699, 7.372, 9.97], [6.437, 1.471, 9.453], [1.71, 9.792, 9.224], [6.724, 6.075, 7.472], [6.85, 6.016, 9.122], [10.304, 4.267, 9.429], [3.62, 3.769, 10.088], [1.302, 4.981, 12.056], [9.876, 7.841, 5.533], [8.093, 5.905, 5.37], [3.537, 10.152, 11.398], [2.8, 4.302, 5.299], [1.184, 4.244, 7.372], [6.68, 7.692, 11.609], [5.398, 0.16, 9.625], [1.649, 6.309, 9.065], [2.185, 1.773, 9.458], [6.794, 1.973, 10.969], [4.718, 3.988, 8.945], [5.559, 5.165, 9.645], [3.598, 0.368, 7.584], [8.024, 10.09, 8.328], [2.525, 7.056, 10.284], [6.064, 6.688, 12.665], [4.524, 2.376, 5.895], [1.084, 0.961, 5.663], [5.212, 10.276, 5.578], [9.383, 9.387, 5.774], [9.029, 8.965, 10.833], [10.319, 5.536, 11.644], [3.425, 2.1, 11.955], [1.238, 4.073, 5.76], [2.177, 0.593, 8.373], [4.113, 4.438, 7.552], [4.408, 0.598, 13.902], [6.049, 7.687, 5.564], [3.901, 7.981, 9.949], [2.629, 0.649, 5.182], [7.989, 9.729, 9.886], [7.652, 2.562, 12.273], [6.734, 9.429, 7.564], [9.28, 9.691, 7.38], [1.032, 0.646, 7.251], [8.105, 5.31, 9.87], [1.377, 3.509, 11.349], [1.67, 8.106, 11.163], [10.432, 10.447, 5.081], [4.257, 4.004, 5.994], [8.083, 1.496, 13.379], [8.871, 3.352, 11.522], [0.77, 9.12, 10.33], [10.02, 8.17, 9.784], [0.467, 5.274, 8.392], [3.361, 0.62, 12.687], [5.774, 9.031, 11.622], [10.253, 9.982, 11.302], [6.55, 6.152, 5.877], [5.463, 9.79, 23.107], [7.929, 8.371, 21.764], [2.914, 9.914, 23.22], [10.463, 5.983, 17.577], [3.399, 8.134, 17.454], [0.178, 1.293, 21.171], [4.35, 1.351, 15.798], [10.437, 9.941, 23.263], [9.765, 1.367, 22.91], [1.141, 9.95, 19.615], [0.07, 8.234, 21.201], [5.778, 6.02, 18.769], [9.532, 4.704, 22.777], [6.662, 5.668, 15.842], [0.067, 3.242, 18.59], [1.013, 6.674, 19.628], [2.612, 3.152, 19.544], [0.107, 4.637, 21.093], [3.025, 6.571, 23.148], [7.953, 4.519, 21.593], [1.921, 2.835, 17.62], [0.529, 3.03, 23.056], [8.398, 6.396, 23.238], [6.685, 9.975, 21.537], [7.71, 10.136, 15.49], [8.741, 7.939, 17.228], [5.354, 4.974, 21.134], [2.088, 6.588, 17.898], [5.493, 1.315, 21.301], [7.348, 6.377, 17.649], [4.168, 8.253, 22.658], [1.858, 3.026, 21.531], [4.807, 8.019, 18.967], [2.681, 8.28, 21.244], [1.57, 9.977, 21.614], [3.028, 2.863, 15.689], [4.22, 1.067, 22.911], [9.868, 1.129, 18.996], [0.928, 1.043, 17.665], [9.59, 8.046, 22.815], [0.338, 6.456, 23.119], [5.473, 8.119, 20.977], [2.759, 4.818, 21.303], [5.791, 2.742, 15.521], [5.746, 1.757, 23.919], [4.219, 4.583, 19.378], [4.088, 5.303, 14.604], [8.616, 2.976, 23.619], [6.894, 6.345, 21.72], [9.123, 4.225, 19.573], [8.004, 0.886, 22.189], [3.901, 9.874, 19.291], [4.288, 4.954, 22.812], [7.545, 9.866, 17.506], [1.753, 6.456, 15.797], [8.528, 2.422, 19.917], [8.436, 6.496, 19.642], [3.444, 3.031, 22.981], [2.584, 10.302, 15.835], [8.49, 3.286, 15.443], [3.486, 6.551, 19.46], [5.517, 6.783, 23.094], [2.698, 1.162, 21.389], [1.652, 6.481, 21.55], [5.092, 1.106, 19.045], [6.537, 10.175, 19.493], [5.976, 4.31, 23.598], [9.032, 9.739, 19.091], [2.306, 9.968, 17.958], [8.272, 4.55, 17.765], [9.954, 7.908, 19.052], [6.806, 2.824, 22.679], [3.44, 1.34, 17.749], [9.722, 4.537, 16.429], [3.001, 4.778, 17.539], [1.616, 4.778, 13.595], [5.378, 3.059, 18.954], [1.12, 10.234, 14.732], [5.743, 0.52, 17.181], [6.869, 4.004, 14.999], [4.738, 4.745, 12.298], [10.301, 0.902, 15.052], [0.817, 3.819, 16.119], [5.158, 7.448, 15.043], [6.788, 3.726, 13.082], [1.865, 0.281, 13.175], [6.185, 8.188, 17.437], [0.28, 8.615, 14.755], [9.497, 5.91, 15.243], [2.528, 4.753, 15.215], [8.557, 1.197, 15.244], [8.642, 1.122, 17.326], [10.473, 7.289, 15.959], [0.833, 8.377, 17.516]]}, "structure_after_r2SCAN": {"cell_angstrom": [10.5, 10.5, 29.0], "elements": "Si Si O O Si O Si O Si Si O O O O O O Si O O Si O O Si O O O O O Si O O O O Si O O Si Si O O Si O Si Si O O Si Si O O O O O O Si O O O O O O O Si O O Si O Si Si O O Si O O O O O O Hf O Hf O O O Hf O O O O O O O Hf O O Hf O O O Hf O Hf Hf Hf Hf O Hf O Hf Hf O Hf O O O O O Hf O O Hf Hf O O Hf Hf O O O O O O O O O Hf Hf O O O Hf O Hf Hf O Ti O O O Ti O Ti Sr O O Sr O O O O O Ti Ti O Ti O", "tags": "0101000011100001110111100100111111100110000111000101011000111001111011102221111221112111112212221111212212212112212121122121211112111222112111121111111111111111111111", "positions_angstrom": [[4.026, 0.804, 6.051], [9.346, 4.638, 10.671], [7.85, 9.579, 5.205], [8.208, 8.129, 11.927], [6.425, 9.243, 5.962], [7.815, 1.216, 8.418], [9.622, 6.257, 5.88], [5.628, 2.714, 8.698], [4.686, 9.422, 10.434], [2.586, 2.71, 10.652], [2.624, 5.857, 11.361], [0.784, 2.546, 5.36], [5.471, 4.987, 5.411], [0.204, 5.222, 5.179], [9.85, 6.064, 7.498], [6.692, 7.414, 9.91], [6.437, 1.464, 9.419], [1.685, 9.804, 9.221], [6.724, 6.075, 7.472], [6.863, 6.032, 9.118], [10.275, 4.272, 9.404], [3.618, 3.792, 10.048], [1.332, 4.97, 11.994], [9.876, 7.841, 5.533], [8.093, 5.905, 5.37], [3.534, 10.182, 11.24], [2.8, 4.302, 5.299], [1.184, 4.244, 7.372], [6.666, 7.698, 11.559], [5.434, 0.135, 9.55], [1.641, 6.323, 9.03], [2.171, 1.803, 9.409], [6.781, 1.963, 10.922], [4.739, 3.999, 8.937], [5.585, 5.166, 9.64], [3.598, 0.368, 7.584], [8.024, 10.09, 8.328], [2.539, 7.063, 10.235], [6.04, 6.658, 12.567], [4.524, 2.376, 5.895], [1.084, 0.961, 5.663], [5.212, 10.276, 5.578], [9.383, 9.387, 5.774], [9.038, 8.96, 10.844], [10.343, 5.54, 11.63], [3.445, 2.116, 11.888], [1.238, 4.073, 5.76], [2.177, 0.593, 8.373], [4.113, 4.438, 7.552], [4.444, 0.515, 13.738], [6.049, 7.687, 5.564], [3.904, 7.98, 9.857], [2.629, 0.649, 5.182], [8.019, 9.734, 9.882], [7.661, 2.535, 12.196], [6.734, 9.429, 7.564], [9.28, 9.691, 7.38], [1.032, 0.646, 7.251], [8.116, 5.367, 9.901], [1.363, 3.515, 11.255], [1.711, 8.109, 11.148], [10.432, 10.447, 5.081], [4.257, 4.004, 5.994], [8.089, 1.423, 13.244], [8.883, 3.342, 11.476], [0.776, 9.118, 10.346], [10.033, 8.153, 9.808], [0.467, 5.274, 8.392], [3.376, 0.61, 12.556], [5.741, 9.025, 11.578], [10.261, 9.965, 11.326], [6.55, 6.152, 5.877], [5.46, 9.664, 22.879], [7.925, 8.245, 21.536], [2.91, 9.788, 22.992], [10.48, 5.894, 17.321], [3.435, 8.029, 17.226], [0.175, 1.158, 20.935], [4.383, 1.255, 15.634], [10.433, 9.815, 23.035], [9.761, 1.241, 22.682], [1.118, 9.754, 19.384], [0.07, 8.099, 20.983], [5.807, 5.92, 18.565], [9.528, 4.578, 22.549], [6.726, 5.609, 15.668], [0.096, 3.14, 18.415], [1.024, 6.565, 19.386], [2.648, 3.034, 19.322], [0.116, 4.527, 20.876], [3.021, 6.445, 22.92], [7.95, 4.393, 21.365], [1.918, 2.706, 17.426], [0.525, 2.904, 22.829], [8.394, 6.27, 23.01], [6.681, 9.849, 21.309], [7.726, 10.027, 15.294], [8.778, 7.858, 17.013], [5.359, 4.824, 20.907], [2.11, 6.497, 17.678], [5.489, 1.189, 21.073], [7.407, 6.294, 17.479], [4.164, 8.127, 22.43], [1.854, 2.9, 21.303], [4.823, 7.913, 18.755], [2.677, 8.154, 21.016], [1.566, 9.851, 21.386], [3.058, 2.756, 15.507], [4.216, 0.941, 22.683], [9.853, 1.04, 18.798], [0.928, 0.926, 17.482], [9.587, 7.92, 22.587], [0.334, 6.33, 22.891], [5.465, 7.995, 20.756], [2.755, 4.692, 21.075], [5.813, 2.642, 15.399], [5.742, 1.631, 23.691], [4.245, 4.471, 19.154], [4.184, 5.214, 14.547], [8.612, 2.85, 23.391], [6.89, 6.219, 21.492], [9.137, 4.126, 19.361], [8.0, 0.76, 21.961], [3.885, 9.758, 19.086], [4.284, 4.828, 22.584], [7.555, 9.757, 17.307], [1.793, 6.376, 15.593], [8.524, 2.328, 19.707], [8.48, 6.4, 19.42], [3.441, 2.905, 22.754], [2.591, 10.198, 15.631], [8.513, 3.193, 15.254], [3.505, 6.438, 19.23], [5.513, 6.657, 22.867], [2.694, 1.036, 21.162], [1.648, 6.355, 21.322], [5.078, 0.987, 18.85], [6.514, 10.038, 19.271], [5.973, 4.184, 23.371], [9.02, 9.659, 18.892], [2.312, 9.851, 17.742], [8.313, 4.457, 17.546], [10.005, 7.854, 18.842], [6.802, 2.698, 22.451], [3.438, 1.221, 17.546], [9.76, 4.46, 16.2], [3.009, 4.676, 17.306], [1.737, 4.694, 13.488], [5.375, 2.939, 18.697], [1.125, 10.165, 14.54], [5.741, 0.388, 16.983], [6.887, 3.927, 14.896], [4.73, 4.7, 12.255], [10.32, 0.831, 14.911], [0.842, 3.708, 15.932], [5.175, 7.4, 14.929], [6.788, 3.686, 12.992], [1.87, 0.289, 13.009], [6.219, 8.081, 17.242], [0.329, 8.529, 14.507], [9.55, 5.819, 14.986], [2.619, 4.649, 15.13], [8.567, 1.103, 15.092], [8.619, 1.042, 17.131], [10.503, 7.2, 15.714], [0.856, 8.278, 17.277]]}, "run_times": ["melt and quench of 2 cells with the learned potential PET-MAD, 64 runs (166 atoms): 2,059 to 6,243 s each on 4 vCPUs (AMD EPYC, Intel Xeon).", "r²SCAN relaxation, 128 runs (166 atoms): 95 to 902 s each on 16 vCPUs (AMD EPYC, Intel Xeon).", "HSE06 single point, 4 runs (166 atoms): 474 to 616 s each on 16 vCPUs (AMD EPYC)."]}